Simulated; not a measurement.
{"formula": "GeAs", "space_group": "R3m", "property": "band gap", "method": {"name": "HSE06, without phonons or spin–orbit coupling, but for the values that name the coupling", "program": "dft", "known_error": "In our tests on 27 semiconductors to which it gave under 1 eV, HSE06 missed the measured gap by 0.2 eV on average."}, "notes": ["The change that spin–orbit coupling makes to the gap is from HSE06 made self-consistent with it.", "Coordinates of k are in the reciprocal axes of the conventional cell."], "caution": "The crystal's structure or ground state is in some doubt; see the notes after the results.", "values": {"band_gap_eV": 0.21, "gap_type": "indirect", "valence_top_at": "zone-boundary point k = (0, 0, 1.5)", "conduction_bottom_at": "zone-boundary point k = (0, 0.5, 1)", "least_direct_gap_eV": 0.9, "least_direct_gap_at": "zone-boundary point k = (0, 0, 1.5)", "band_gap_with_spin_orbit_eV": 0.19, "least_direct_gap_with_spin_orbit_eV": 0.88}, "measured": ["Measured on GeAs (monoclinic layered, C2/m): band gap 0.8 eV (single crystal, 77 K, scanning tunnelling spectroscopy)."], "structure": {"cell": {"a": 3.765, "c": 23.579}, "sites": [["Ge", "3a", 0, 0, 0], ["Ge", "3a", 0, 0, 0.104], ["As", "3a", 0, 0, 0.2858], ["As", "3a", 0, 0, 0.485]], "relaxed_in": "r²SCAN+rVV10", "starting_structure": "a calculated one from the Alexandria database"}, "ground_state": {"method": "r²SCAN+rVV10", "program": "dft", "energy_above_hull_meV_per_atom": 20, "band_gap_eV": 0.0, "magnetic_order": "none"}, "notes_on_the_results": {"notes": ["The remaining notes are on the crystal's structure and ground state.", "The crystal's relaxation began in space group Cm with 4 atoms in the primitive cell, and ended within 0.03 Å of the higher symmetry of space group R3m.", "The crystal lies 20 meV per atom above another structure of this formula, one from the Materials Project in space group C2/m.", "The ground state's bands, in r²SCAN+rVV10, touch or overlap only slightly, and that functional can close a real gap."]}, "run_times": {"this_property": ["HSE06 single point with band energies, 2 runs (4 atoms, 196 k-points): 22 s (bands at 2 k-points) and 22 s (bands at 3 k-points) on 16 vCPUs (AMD EPYC).", "r²SCAN+SOC single point with band energies (4 atoms, 338 k-points, with a search for the band edges over many further k-points): 9 s on 16 vCPUs (AMD EPYC).", "HSE06+SOC single point with band energies, 2 runs (4 atoms, 196 k-points): 88 s (bands at 1 k-point) and 3.1 min (bands at 3 k-points) on 16 vCPUs (AMD EPYC).", "r²SCAN single point, 3 runs (4 atoms): from 4 s (100 k-points) to 27 s (2,700 k-points) on 4 vCPUs (AMD EPYC), summing to 40 s.", "r²SCAN single point with band energies, 2 runs (4 atoms, 512 k-points): 10 s (bands at 9 k-points) and 30 s (bands at 268 k-points) on 4 vCPUs (AMD EPYC).", "r²SCAN single point with band energies (4 atoms, 512 k-points, bands at 969 k-points): 12 s on 16 vCPUs (AMD EPYC).", "Together these used 95 vCPU-minutes."]}}